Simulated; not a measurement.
{"formula": "RbK3Pa2Se6", "space_group": "C2/m", "property": "altermagnetism and spin splitting", "method": {"name": "r²SCAN+rVV10", "program": "dft", "known_error": "Its classing of a given order agreed with a second analysis for all 137 antiferromagnets in our tests, so it is as sure as the calculated order and structure."}, "notes": ["These values belong to the calculated collinear order, which may well not be the real one, and another order would have others.", "The values leave out spin–orbit coupling.", "The remaining notes are on the crystal's structure and ground state.", "Few compounds of Pa have been made, so a missing competing phase is likelier than usual.", "A partly filled 5f shell has several states in r²SCAN, and a calculation can end in one that is up to 0.1 eV per atom above the lowest, with another gap and another ranking of the magnetic orders.", "The moments on protactinium are the spins alone, without the orbital moment, which opposes the spin and is usually as large or larger. The real moments on protactinium, and their order, may be quite different, or they may vanish.", "r²SCAN puts the filled 5f levels of protactinium too high and the empty ones too low, so the real gap may be much wider than r²SCAN's.", "With spin–orbit coupling a gap in r²SCAN+rVV10 is usually too narrow, so it needn't be nearer the real one than the gap without.", "r²SCAN+rVV10 can choose the wrong magnetic order, or give one to a crystal that really has none."], "caution": "The crystal's structure or ground state is in some doubt; see the notes after the results.", "values": {"is_altermagnet": false, "largest_spin_moment_within_a_sphere_μB": 0.95}, "structure": {"cell": {"a": 19.578, "b": 4.349, "c": 9.291, "beta": 103.81}, "sites": [["Rb", "2a", 0, 0, 0], ["K", "2c", 0, 0, 0.5], ["K", "4i", 0.3461, 0, 0.1658], ["Pa", "4i", 0.333, 0, 0.6662], ["Se", "4i", 0.1774, 0, 0.1343], ["Se", "4i", 0.1772, 0, 0.5564], ["Se", "4i", 0.4753, 0, 0.7271]], "relaxed_in": "r²SCAN+rVV10", "starting_structure": "a calculated one from the Alexandria database"}, "ground_state": {"method": "r²SCAN+rVV10", "program": "dft", "energy_above_hull_meV_per_atom": 49, "magnetic_order": "antiferromagnetic"}, "notes_on_the_results": {"notes": ["In the calculated order, spins are opposed in all of the Pa–Pa pairs at 4.35 Å and in half at 4.48 Å. The real crystal's pattern can be another.", "It isn't an altermagnet, since a translation takes one spin's atoms to the other's, which makes the two spins' bands the same at every k-point. None of the orders that were searched is one.", "The remaining notes are on the crystal's structure and ground state.", "The ground state's band edges weren't searched for again with spin–orbit coupling, so its gap with that may be too wide."]}}